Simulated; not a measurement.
{"formula": "Rb2NaUCl8", "space_group": "P2/m", "property": "magnetic ordering temperature, exchange couplings and magnons", "method": {"name": "r²SCAN+U (U = 1 eV on uranium) fit to collinear orders' energies, with a classical Monte Carlo", "program": "The DFT code and UppASD 6.0.2", "known_error": "Our tests had too few crystals with such spins to give its error."}, "notes": ["These values belong to the calculated collinear order, which may well not be the real one, and another order would have others.", "The couplings are from the energies of collinear orders, with the relaxed crystal held. 12 runs were made, in cells of up to 24 atoms. The k-meshes have 12 points.", "The Curie–Weiss temperature is much rougher than an ordering temperature, and can have the wrong sign where couplings compete.", "With the same couplings, quantum spins S would have mean-field and Curie–Weiss temperatures (S + 1)/S times as large as these classical ones.", "With a U the couplings and magnons may still be too strong. Classical spins order too low, which can hide that in the temperature.", "The remaining notes are on the crystal's structure and ground state.", "The ground state's moments on uranium are the spins alone, without the orbital moments that spin–orbit coupling brings. The real moments on uranium, and their order, may be quite different, or they may vanish.", "In our tests on UO₂, CeO₂ and CeF₃, the gap in r²SCAN+U was about 1 to 3 eV too narrow (against the measured gaps in Chen and Kaltsoyannis, J. Phys. Chem. C 126, 11426, 2022; Lukens et al., Chemical Science, 2023; and Itoh et al., Journal of Luminescence, 2009).", "With spin–orbit coupling a gap in r²SCAN+U is usually too narrow, so it needn't be nearer the real one than the gap without.", "r²SCAN+U can choose the wrong magnetic order, or give one to a crystal that really has none."], "caution": "Some of these results are doubtful; see the notes after them.", "structure": {"cell": {"a": 6.321, "b": 9.49, "c": 7.423, "beta": 93.13}, "sites": [["Rb", "2i", 0, 0.2308, 0], ["Na", "1g", 0.5, 0, 0.5], ["U", "1h", 0.5, 0.5, 0.5], ["Cl", "2m", 0.2446, 0, 0.2226], ["Cl", "2n", 0.2769, 0.5, 0.2023], ["Cl", "4o", 0.2686, 0.3091, 0.622]], "relaxed_in": "r²SCAN+U (U = 1 eV on uranium)", "starting_structure": "a calculated one from the Alexandria database"}, "values": {"curie_temperature_K": null}, "ground_state": {"method": "r²SCAN+U", "program": "dft", "energy_above_hull_meV_per_atom": 92, "magnetic_order": "ferromagnetic", "kind_of_order_is_decided_in_this_method": false}, "notes_on_the_results": {"notes": ["The fit is too poor for any of the figures below to be given as a value. Such a misfit comes from couplings of more than two spins, from orbitals that are filled differently in different orders, or from longer couplings than could be fitted.", "They are fitted to E = −Σ J e·e over pairs of unit vectors, so a positive J favours parallel spins. There are 3 couplings, out to 9.5 Å, which take in those of longer bonds. Of the couplings, 2 are too small to tell from none, and taken as none. The fit misses the energies by 0.01 meV per spin, where those energies span 0.04 meV per spin. The spins are U 1.0 μB, by the orders' net moments. Spin–orbit coupling is left out, and the functional describes the f moments of U badly, so what follows may be far from the truth.", "The chief couplings in meV, each with the first atom's number of such neighbours: U–U −0.01 (2 at 6.32 Å).", "All of one atom's couplings add up to: U −0.03 meV.", "Cooled in UppASD, the model ends in a spiral or canted state, 0.03 meV per spin below this order. In that state the U–U pairs at 6.32 Å that are parallel in this order have a mean cosine of −1.00.", "In a classical Monte Carlo (UppASD) it is disordered even at a twenty-fifth of the 0.11 K of mean field, so no ordering temperature or magnons are given. Its couplings of over a twentieth of the strongest join the spins only into chains. The Curie–Weiss temperature is −0.11 K for these classical spins.", "The remaining notes are on the crystal's structure and ground state.", "The magnetic order is undecided, since the lowest states are too close to rank with confidence."]}, "run_times": {"this_property": ["r²SCAN+U single point, 12 runs (24 atoms, 12 k-points, spin-polarised): 23 to 91 s each on 16 vCPUs, summing to 7.0 min.", "UppASD, classical Heisenberg Monte Carlo temperature scan with the model's ground state (1 spin and 1 coupling per cell, supercells of some thousands of spins): 16 s on 16 vCPUs (AMD EPYC).", "Together these used 1.9 vCPU-hours."]}}